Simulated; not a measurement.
{"material": "amorphous Al₀.₉La₀.₁O₁.₅ on monolayer MoTe₂", "family": "amorphous insulators on monolayer channels", "design": {"channel": "MoTe2", "host": "Al", "guest": "La", "share": 0.1, "nitrogen": 0}, "what": "one periodic stack of amorphous Al₀.₉La₀.₁O₁.₅ and monolayer MoTe₂, with two interfaces", "formula": "Al59La7Mo12H8O103Te24", "method": "A stack is periodic, with one perfect trigonal prismatic sheet of 12 formula units between the two faces of a film of the insulator. The film was melted and quenched alone by the learned potential PET-MAD, with every mass set to 25 u, and four hydrogens on each face, which extra anions balance (two H₂O in an oxide). Restraints kept it within 21 Å, the anions apart, and each hydrogen on an anion near its face. That potential, with D3's dispersion, laid the sheet on the film and set the stack's height. Then r²SCAN+rVV10 relaxed its atoms for up to about eight steps at Γ, and r²SCAN at one other k-point lined up the sheet and the film's middle by the potentials at their atoms. The insulator's edges are medians over 6 cells of the glass alone, which PET-MAD quenched and r²SCAN relaxed. They are from PBE0 with 1/ε∞ of exact exchange, in one snapshot of PET-MAD's zero-point and 300 K vibrations. The sheet is cut from the 2H crystal, as r²SCAN+rVV10 relaxes that. Its edges are the free sheet's in HSE06, each moved as spin–orbit coupling moves r²SCAN's. The code is our DFT code, but for the crystal, the spin–orbit shifts and the glass's ε∞, which are VASP's.", "check_against_measurements": {"summary": "This method failed its check, against 20 barriers for holes by photoemission on MoS₂ and WS₂ of one or more layers. A change of insulator was 1.31 eV off (root mean square), where 0.5 was allowed and predicting no change gives 1.28. The values were 1.0 eV off, and the worst, one each of TiO₂ and ZnO, 2.5 eV. Three changes of channel on silica were 0.95 eV off, against 0.57. Six conduction edges by internal photoemission were from 0.4 eV too low to 1.4 eV too high. These figures are from before hydrogen was tethered to the anions in the melt. The channel's gap, which the barrier for electrons subtracts, is unchecked, as are the density, the permittivity and the bonds.", "properties": {}}, "caveats": ["The barriers rest on the dipoles of the film's faces, which the potential and the assumed amount of hydrogen set, and the standard errors leave that out. The potential feels no long-range field, and nothing keeps a film unpolarised. So a stack's barriers are for the film's middle, between faces whose own can differ by 2 eV. An insulator that is grown on a sheet may meet it quite differently, and its screening of the sheet's gap isn't included.", "A stack has a gap if r²SCAN gives it over 0.3 eV at its one k-point. The others are averaged in, and the mean is unsound if they are the majority.", "By our own rule, a cell is partly crystallised if its cations' strongest Bragg peak is over half a perfect crystal's. Glassy ones have 0.15 to 0.4 of it, and some lie between.", "The hybrid's gaps of these glasses can miss those of real films by about 2 eV either way. Silica's is 9.9 eV against a measured 8.9 (Afanas'ev and Stesmans, 2000).", "The quick quench leaves defects in some films, such as molecules of water, or silicon with under four anions."], "this_stack": {"electron_barrier_ev": 1.634, "hole_barrier_ev": 4.058, "r2scan_gap_at_one_k_point_ev": 1.514}, "mean_of_all_stacks": {"electron_barrier_ev": 1.752, "hole_barrier_ev": 3.939, "percent_with_a_gap": 100.0}, "partly_crystallised": false, "strongest_bragg_peak_of_the_cations": 0.211, "closest_pair_across_without_hydrogen": {"atoms": "Te–O", "angstrom": 3.0}, "hydrogens_on_no_anion": 0, "oxygens_with_two_or_more_hydrogens": 0, "quench_ps": 14.7, "structure_from_learned_potential": {"lattice_angstrom": [[12.271, 0.0, 0.0], [-6.135, 10.627, 0.0], [0.0, 0.0, 25.51]], "sites_fractional": [["Mo", 0.1832, 0.6883, 0.0731], ["Te", 0.8488, 0.3538, 0.0044], ["Te", 0.8489, 0.3552, 0.1448], ["Mo", 0.35, 0.0218, 0.0739], ["Te", 0.0166, 0.6898, 0.0031], ["Te", 0.0176, 0.6885, 0.1441], ["Mo", 0.1838, 0.1884, 0.0748], ["Te", 0.8521, 0.8574, 0.0049], ["Te", 0.8495, 0.8538, 0.1454], ["Mo", 0.3504, 0.5228, 0.0729], ["Te", 0.0158, 0.1867, 0.0045], ["Te", 0.0179, 0.1889, 0.1455], ["Mo", 0.5165, 0.8548, 0.0732], ["Te", 0.1818, 0.5199, 0.0032], ["Te", 0.182, 0.521, 0.1435], ["Mo", 0.5189, 0.3554, 0.0735], ["Te", 0.1831, 0.0222, 0.0039], ["Te", 0.1847, 0.0221, 0.1451], ["Mo", 0.6839, 0.6893, 0.0733], ["Te", 0.3515, 0.3548, 0.0043], ["Te", 0.3532, 0.3581, 0.1433], ["Mo", 0.8504, 0.0218, 0.0756], ["Te", 0.5174, 0.6886, 0.0022], ["Te", 0.5174, 0.6889, 0.1431], ["Mo", 0.6828, 0.1875, 0.0747], ["Te", 0.3499, 0.8552, 0.003], ["Te", 0.3494, 0.8542, 0.1439], ["Mo", 0.851, 0.5223, 0.0735], ["Te", 0.5173, 0.1874, 0.0036], ["Te", 0.5161, 0.1882, 0.1448], ["Mo", 0.0176, 0.8563, 0.0748], ["Te", 0.6843, 0.5226, 0.0026], ["Te", 0.6853, 0.5232, 0.1429], ["Mo", 0.0156, 0.3537, 0.0745], ["Te", 0.6851, 0.0217, 0.004], ["Te", 0.6817, 0.0206, 0.1452], ["O", 0.5536, 0.3219, 0.6393], ["O", 0.0264, 0.7677, 0.3459], ["Al", 0.3764, 0.2702, 0.7561], ["Al", 0.5921, 0.4531, 0.8356], ["Al", 0.8731, 0.7568, 0.3471], ["Al", 0.6742, 0.028, 0.2917], ["Al", 0.9014, 0.7764, 0.476], ["O", 0.3241, 0.9963, 0.4897], ["O", 0.5314, 0.6469, 0.748], ["O", 0.1292, 0.3359, 0.6373], ["Al", 0.3875, 0.246, 0.6298], ["O", 0.0253, 0.0634, 0.8741], ["Al", 0.0646, 0.2548, 0.7429], ["O", 0.3978, 0.3556, 0.4979], ["Al", 0.2189, 0.2605, 0.3133], ["O", 0.943, 0.2721, 0.583], ["Al", 0.4264, 0.7885, 0.288], ["O", 0.3445, 0.9608, 0.3848], ["Al", 0.1704, 0.8766, 0.5062], ["O", 0.0038, 0.6992, 0.628], ["Al", 0.0655, 0.0501, 0.5216], ["Al", 0.4577, 0.2642, 0.3684], ["O", 0.9314, 0.6957, 0.8461], ["O", 0.7797, 0.4689, 0.6337], ["O", 0.3494, 0.9169, 0.7303], ["O", 0.6288, 0.5192, 0.5661], ["O", 0.5958, 0.859, 0.2748], ["Al", 0.4857, 0.0483, 0.758], ["O", 0.3481, 0.7174, 0.3465], ["Al", 0.4025, 0.9474, 0.4457], ["Al", 0.8826, 0.986, 0.7476], ["O", 0.7182, 0.0219, 0.6252], ["O", 0.327, 0.2844, 0.6933], ["O", 0.2815, 0.4227, 0.3281], ["O", 0.8509, 0.919, 0.6853], ["O", 0.5463, 0.6607, 0.3424], ["O", 0.5793, 0.0083, 0.3494], ["O", 0.8501, 0.6867, 0.414], ["O", 0.8941, 0.5054, 0.401], ["O", 0.1389, 0.6339, 0.3998], ["Al", 0.6452, 0.9635, 0.4919], ["O", 0.1107, 0.5635, 0.7852], ["Al", 0.3505, 0.1624, 0.4942], ["O", 0.1299, 0.9047, 0.7044], ["Al", 0.3765, 0.4429, 0.5485], ["O", 0.0453, 0.1062, 0.7592], ["O", 0.8913, 0.3378, 0.8742], ["Al", 0.4222, 0.0567, 0.5953], ["O", 0.3358, 0.5373, 0.8251], ["O", 0.6867, 0.3899, 0.8502], ["O", 0.8112, 0.2669, 0.7774], ["O", 0.3246, 0.5489, 0.4189], ["Al", 0.2255, 0.5242, 0.7744], ["Al", 0.7195, 0.8837, 0.6454], ["O", 0.7294, 0.7105, 0.4963], ["O", 0.7962, 0.0604, 0.8544], ["Al", 0.7307, 0.5712, 0.5148], ["O", 0.8002, 0.225, 0.3893], ["O", 0.7213, 0.9624, 0.4314], ["O", 0.1941, 0.3124, 0.8881], ["O", 0.5569, 0.8283, 0.6685], ["La", 0.3523, 0.7177, 0.5546], ["O", 0.7917, 0.2593, 0.6562], ["O", 0.0468, 0.3713, 0.385], ["Al", 0.7493, 0.5088, 0.3903], ["O", 0.3953, 0.1685, 0.5607], ["Al", 0.2815, 0.4, 0.6649], ["O", 0.688, 0.1729, 0.2737], ["O", 0.0865, 0.11, 0.5886], ["O", 0.0713, 0.8114, 0.45], ["O", 0.3564, 0.364, 0.607], ["La", 0.1939, 0.3229, 0.4447], ["O", 0.9547, 0.3288, 0.2951], ["Al", 0.1119, 0.1843, 0.8322], ["Al", 0.9208, 0.5564, 0.6652], ["O", 0.5959, 0.0765, 0.7067], ["Al", 0.8765, 0.2217, 0.8298], ["O", 0.5877, 0.1255, 0.6054], ["O", 0.2035, 0.401, 0.7322], ["O", 0.4133, 0.9075, 0.6084], ["O", 0.3615, 0.792, 0.4621], ["O", 0.2903, 0.2038, 0.3576], ["O", 0.1946, 0.1186, 0.4743], ["Al", 0.7617, 0.1601, 0.5873], ["Al", 0.4598, 0.6862, 0.7995], ["La", 0.898, 0.4912, 0.8033], ["Al", 0.9177, 0.3779, 0.4129], ["O", 0.6759, 0.4734, 0.458], ["O", 0.566, 0.8212, 0.8273], ["O", 0.3398, 0.083, 0.6478], ["O", 0.9295, 0.9369, 0.4802], ["O", 0.5203, 0.4075, 0.7715], ["O", 0.8092, 0.8287, 0.3017], ["O", 0.7585, 0.3039, 0.5599], ["La", 0.1603, 0.7188, 0.7176], ["O", 0.9297, 0.338, 0.4786], ["O", 0.481, 0.4453, 0.8774], ["Al", 0.9164, 0.3817, 0.5432], ["Al", 0.4186, 0.5311, 0.3675], ["Al", 0.9411, 0.2192, 0.349], ["Al", 0.0962, 0.2612, 0.5748], ["O", 0.2362, 0.2196, 0.25], ["O", 0.332, 0.6475, 0.252], ["Al", 0.0232, 0.6632, 0.5627], ["Al", 0.9315, 0.9978, 0.312], ["O", 0.7977, 0.8124, 0.8923], ["Al", 0.8743, 0.9803, 0.4254], ["O", 0.0773, 0.9154, 0.5445], ["O", 0.4682, 0.4239, 0.392], ["Al", 0.6315, 0.2701, 0.2976], ["Al", 0.6469, 0.4904, 0.6308], ["O", 0.8982, 0.6546, 0.521], ["Al", 0.299, 0.6805, 0.4116], ["O", 0.9348, 0.6104, 0.7298], ["O", 0.027, 0.5274, 0.5572], ["O", 0.2757, 0.27, 0.8071], ["O", 0.216, 0.3949, 0.5335], ["O", 0.9405, 0.2245, 0.7027], ["O", 0.7326, 0.7942, 0.5971], ["La", 0.0087, 0.9038, 0.6359], ["O", 0.7615, 0.0288, 0.7546], ["O", 0.6363, 0.3552, 0.3605], ["Al", 0.8177, 0.7444, 0.8362], ["Al", 0.0202, 0.6772, 0.4024], ["O", 0.4559, 0.226, 0.4381], ["O", 0.0349, 0.2724, 0.8106], ["Al", 0.6434, 0.7426, 0.2906], ["Al", 0.5135, 0.389, 0.4523], ["La", 0.1571, 0.5222, 0.3177], ["Al", 0.6301, 0.7245, 0.5444], ["O", 0.5742, 0.8359, 0.5309], ["O", 0.9368, 0.9294, 0.3763], ["O", 0.4009, 0.9125, 0.275], ["O", 0.0213, 0.4927, 0.6691], ["Al", 0.3361, 0.4032, 0.8529], ["O", 0.0558, 0.1741, 0.3279], ["La", 0.1602, 0.982, 0.3747], ["O", 0.4705, 0.1634, 0.3184], ["O", 0.1808, 0.7658, 0.5433], ["Al", 0.6127, 0.5649, 0.7449], ["Al", 0.8678, 0.9623, 0.8646], ["O", 0.8241, 0.0616, 0.3175], ["O", 0.6473, 0.3853, 0.254], ["Al", 0.6854, 0.2998, 0.6227], ["O", 0.7699, 0.0966, 0.5213], ["Al", 0.4534, 0.6809, 0.6964], ["Al", 0.655, 0.9789, 0.8128], ["O", 0.8545, 0.8826, 0.7997], ["O", 0.6571, 0.5824, 0.682], ["Al", 0.9829, 0.3393, 0.652], ["O", 0.3614, 0.5656, 0.6533], ["O", 0.5628, 0.0489, 0.8131], ["O", 0.0596, 0.9821, 0.286], ["Al", 0.9058, 0.1834, 0.4827], ["O", 0.7671, 0.5932, 0.3279], ["Al", 0.7725, 0.1691, 0.7193], ["O", 0.5677, 0.0327, 0.4562], ["O", 0.3934, 0.1344, 0.7544], ["O", 0.7009, 0.6033, 0.8059], ["O", 0.4671, 0.605, 0.5441], ["O", 0.6259, 0.6255, 0.2462], ["Al", 0.4392, 0.0082, 0.3282], ["Al", 0.2874, 0.0128, 0.7094], ["O", 0.3473, 0.6774, 0.748], ["Al", 0.5598, 0.9786, 0.6486], ["Al", 0.6766, 0.0723, 0.4025], ["O", 0.9469, 0.1449, 0.4204], ["O", 0.0336, 0.1838, 0.5105], ["Al", 0.6801, 0.5324, 0.2703], ["H", 0.3168, 0.2306, 0.2404], ["H", 0.8832, 0.2923, 0.2714], ["H", 0.1189, 0.0505, 0.2634], ["H", 0.3662, 0.6215, 0.2239], ["H", 0.1898, 0.2749, 0.9217], ["H", 0.6588, 0.3059, 0.8625], ["H", 0.9336, 0.3497, 0.9072], ["H", 0.9881, 0.7402, 0.8744]]}, "structure_after_r2scan": {"lattice_angstrom": [[12.271, 0.0, 0.0], [-6.135, 10.627, 0.0], [0.0, 0.0, 25.51]], "sites_fractional": [["Mo", 0.1956, 0.7132, 0.0711], ["Te", 0.862, 0.379, 0.0042], ["Te", 0.8627, 0.3809, 0.1429], ["Mo", 0.3645, 0.0481, 0.0715], ["Te", 0.0312, 0.7167, 0.0006], ["Te", 0.0324, 0.7146, 0.1431], ["Mo", 0.1968, 0.2134, 0.0735], ["Te", 0.8663, 0.8848, 0.0035], ["Te", 0.8642, 0.8803, 0.1435], ["Mo", 0.3654, 0.5501, 0.0718], ["Te", 0.0295, 0.2127, 0.0034], ["Te", 0.0317, 0.2145, 0.145], ["Mo", 0.531, 0.8798, 0.0715], ["Te", 0.1958, 0.545, 0.0014], ["Te", 0.1947, 0.5464, 0.1415], ["Mo", 0.5352, 0.3809, 0.0721], ["Te", 0.1971, 0.0488, 0.0016], ["Te", 0.199, 0.0469, 0.143], ["Mo", 0.6976, 0.7148, 0.0717], ["Te", 0.3657, 0.3805, 0.0035], ["Te", 0.3682, 0.3839, 0.1417], ["Mo", 0.8641, 0.0492, 0.0742], ["Te", 0.5318, 0.7144, 0.0001], ["Te", 0.5323, 0.7156, 0.142], ["Mo", 0.6937, 0.2112, 0.0734], ["Te", 0.3641, 0.8805, 0.001], ["Te", 0.3632, 0.8795, 0.1415], ["Mo", 0.8667, 0.5507, 0.0717], ["Te", 0.5315, 0.2138, 0.001], ["Te", 0.5283, 0.2122, 0.1437], ["Mo", 0.0326, 0.8815, 0.0728], ["Te", 0.6992, 0.5494, 0.0007], ["Te", 0.7015, 0.5499, 0.1414], ["Mo", 0.0298, 0.3784, 0.073], ["Te", 0.6983, 0.0479, 0.0023], ["Te", 0.6946, 0.0452, 0.144], ["O", 0.5507, 0.3143, 0.6401], ["O", 0.0236, 0.7635, 0.346], ["Al", 0.3731, 0.2636, 0.7566], ["Al", 0.5906, 0.4469, 0.8354], ["Al", 0.8705, 0.7524, 0.3467], ["Al", 0.6732, 0.0255, 0.2923], ["Al", 0.8977, 0.7713, 0.4758], ["O", 0.3221, 0.9913, 0.4906], ["O", 0.5283, 0.6398, 0.7489], ["O", 0.1275, 0.3303, 0.6375], ["Al", 0.3842, 0.2386, 0.63], ["O", 0.0208, 0.0526, 0.8735], ["Al", 0.062, 0.2462, 0.7435], ["O", 0.3948, 0.3488, 0.4985], ["Al", 0.2175, 0.2584, 0.3137], ["O", 0.9409, 0.2668, 0.5836], ["Al", 0.4251, 0.7836, 0.2887], ["O", 0.3427, 0.9567, 0.3853], ["Al", 0.1675, 0.8721, 0.506], ["O", 0.0013, 0.6934, 0.6281], ["Al", 0.0627, 0.0452, 0.5215], ["Al", 0.4549, 0.2598, 0.3688], ["O", 0.9303, 0.6873, 0.846], ["O", 0.7767, 0.4621, 0.6344], ["O", 0.3472, 0.9108, 0.731], ["O", 0.6252, 0.5092, 0.566], ["O", 0.5946, 0.8568, 0.2763], ["Al", 0.484, 0.0425, 0.7585], ["O", 0.3445, 0.71, 0.3469], ["Al", 0.4005, 0.9434, 0.4462], ["Al", 0.8796, 0.9781, 0.7478], ["O", 0.7159, 0.0154, 0.6255], ["O", 0.3225, 0.276, 0.6937], ["O", 0.2798, 0.4198, 0.3305], ["O", 0.848, 0.9122, 0.685], ["O", 0.5469, 0.6599, 0.3451], ["O", 0.578, 0.005, 0.3502], ["O", 0.8458, 0.6834, 0.4137], ["O", 0.8911, 0.5018, 0.4014], ["O", 0.136, 0.6295, 0.4003], ["Al", 0.6436, 0.959, 0.492], ["O", 0.1072, 0.5564, 0.7863], ["Al", 0.3483, 0.1582, 0.4948], ["O", 0.1273, 0.8988, 0.7054], ["Al", 0.3744, 0.4368, 0.5491], ["O", 0.042, 0.0973, 0.7582], ["O", 0.8962, 0.334, 0.874], ["Al", 0.4188, 0.0496, 0.5955], ["O", 0.332, 0.5308, 0.8257], ["O", 0.6812, 0.379, 0.8503], ["O", 0.8099, 0.2596, 0.7777], ["O", 0.324, 0.5456, 0.4212], ["Al", 0.2216, 0.5165, 0.7751], ["Al", 0.716, 0.8765, 0.6456], ["O", 0.7263, 0.7043, 0.4968], ["O", 0.7933, 0.0527, 0.8543], ["Al", 0.7282, 0.5651, 0.5152], ["O", 0.8001, 0.2218, 0.3907], ["O", 0.7209, 0.9605, 0.4316], ["O", 0.1962, 0.3016, 0.888], ["O", 0.5543, 0.822, 0.6693], ["La", 0.348, 0.7103, 0.5538], ["O", 0.7887, 0.2525, 0.6568], ["O", 0.0458, 0.3687, 0.3854], ["Al", 0.7461, 0.505, 0.3902], ["O", 0.3921, 0.1625, 0.5614], ["Al", 0.279, 0.3931, 0.6655], ["O", 0.685, 0.1696, 0.2749], ["O", 0.084, 0.1048, 0.5886], ["O", 0.0681, 0.8066, 0.45], ["O", 0.3538, 0.3572, 0.6074], ["La", 0.1919, 0.3195, 0.4444], ["O", 0.9521, 0.3253, 0.296], ["Al", 0.1111, 0.1773, 0.8343], ["Al", 0.9189, 0.5501, 0.6653], ["O", 0.5936, 0.0696, 0.707], ["Al", 0.8743, 0.2142, 0.8307], ["O", 0.5845, 0.1183, 0.6055], ["O", 0.2005, 0.3936, 0.7328], ["O", 0.4104, 0.8998, 0.6086], ["O", 0.3583, 0.7873, 0.4622], ["O", 0.2874, 0.2001, 0.3582], ["O", 0.1919, 0.1126, 0.4746], ["Al", 0.7597, 0.1541, 0.5879], ["Al", 0.4564, 0.679, 0.8004], ["La", 0.893, 0.4817, 0.8043], ["Al", 0.9172, 0.3759, 0.4135], ["O", 0.6735, 0.469, 0.4579], ["O", 0.5621, 0.8153, 0.8274], ["O", 0.3362, 0.0751, 0.6482], ["O", 0.9263, 0.9318, 0.4804], ["O", 0.5178, 0.401, 0.7711], ["O", 0.8081, 0.8254, 0.3019], ["O", 0.7562, 0.2976, 0.5605], ["La", 0.1553, 0.7124, 0.7207], ["O", 0.9289, 0.334, 0.4792], ["O", 0.4811, 0.4434, 0.8765], ["Al", 0.914, 0.3763, 0.5437], ["Al", 0.418, 0.5295, 0.3692], ["Al", 0.9398, 0.2161, 0.3495], ["Al", 0.0945, 0.2567, 0.5748], ["O", 0.2353, 0.2231, 0.2498], ["O", 0.3356, 0.642, 0.2529], ["Al", 0.0206, 0.6578, 0.5628], ["Al", 0.9307, 0.9955, 0.3119], ["O", 0.7935, 0.8021, 0.8919], ["Al", 0.8733, 0.9768, 0.4252], ["O", 0.0742, 0.91, 0.5447], ["O", 0.465, 0.4194, 0.3929], ["Al", 0.6271, 0.2664, 0.2973], ["Al", 0.6434, 0.4829, 0.631], ["O", 0.896, 0.6493, 0.5209], ["Al", 0.2957, 0.675, 0.4119], ["O", 0.9299, 0.6016, 0.7301], ["O", 0.025, 0.5222, 0.5578], ["O", 0.2739, 0.2625, 0.8082], ["O", 0.2143, 0.3902, 0.5341], ["O", 0.9388, 0.2179, 0.7028], ["O", 0.728, 0.7874, 0.597], ["La", 0.0077, 0.9009, 0.6364], ["O", 0.7584, 0.021, 0.7543], ["O", 0.6334, 0.3515, 0.3607], ["Al", 0.8164, 0.7361, 0.8361], ["Al", 0.0181, 0.6731, 0.4022], ["O", 0.4532, 0.2209, 0.4385], ["O", 0.0319, 0.2627, 0.8111], ["Al", 0.6415, 0.7403, 0.2921], ["Al", 0.5111, 0.384, 0.4528], ["La", 0.155, 0.5183, 0.3158], ["Al", 0.6267, 0.7197, 0.544], ["O", 0.571, 0.8303, 0.5303], ["O", 0.9362, 0.9268, 0.3762], ["O", 0.3966, 0.9055, 0.2765], ["O", 0.0202, 0.4873, 0.6692], ["Al", 0.3349, 0.398, 0.8534], ["O", 0.0548, 0.1722, 0.3284], ["La", 0.1588, 0.9775, 0.3736], ["O", 0.4673, 0.1585, 0.3194], ["O", 0.1776, 0.7602, 0.5429], ["Al", 0.6108, 0.5588, 0.7449], ["Al", 0.8634, 0.9524, 0.8648], ["O", 0.8231, 0.0587, 0.3182], ["O", 0.639, 0.3806, 0.2542], ["Al", 0.6822, 0.2926, 0.6232], ["O", 0.7683, 0.0917, 0.5218], ["Al", 0.4509, 0.6738, 0.697], ["Al", 0.6527, 0.9724, 0.8128], ["O", 0.8505, 0.8734, 0.7993], ["O", 0.6523, 0.5758, 0.6816], ["Al", 0.9815, 0.3336, 0.6526], ["O", 0.3592, 0.5584, 0.6539], ["O", 0.5618, 0.0438, 0.8135], ["O", 0.0593, 0.9814, 0.2857], ["Al", 0.9036, 0.179, 0.4826], ["O", 0.7651, 0.5887, 0.3273], ["Al", 0.7706, 0.162, 0.7197], ["O", 0.5654, 0.0282, 0.4568], ["O", 0.3917, 0.1286, 0.7547], ["O", 0.7012, 0.5951, 0.805], ["O", 0.4642, 0.5993, 0.5443], ["O", 0.6176, 0.6207, 0.2482], ["Al", 0.4378, 0.0039, 0.3286], ["Al", 0.2851, 0.0065, 0.7102], ["O", 0.3435, 0.6696, 0.7482], ["Al", 0.557, 0.972, 0.6487], ["Al", 0.6749, 0.0701, 0.403], ["O", 0.9472, 0.1415, 0.4207], ["O", 0.0311, 0.1792, 0.5108], ["Al", 0.6728, 0.5276, 0.2705], ["H", 0.3176, 0.2466, 0.2367], ["H", 0.8812, 0.2902, 0.2721], ["H", 0.1182, 0.0479, 0.2624], ["H", 0.3721, 0.6144, 0.2264], ["H", 0.1527, 0.3172, 0.9158], ["H", 0.6477, 0.2937, 0.8623], ["H", 0.8846, 0.3329, 0.9115], ["H", 0.9845, 0.7286, 0.8755]]}, "definitions": "The barrier for holes is the channel's valence edge less the insulator's, and that for electrons is the insulator's conduction edge less the channel's. By our own rule, the glass's valence edge passes over one filled level for every 20 anions, which in oxides usually puts it 0.2 to 0.7 eV under the highest, and with nitrogen can put it further. Its conduction edge passes over up to as many empty levels that are spread over fewer than ten atoms.", "run_times": ["r²SCAN and HSE06 on the channel in our DFT code, 2 runs (3 to 12 atoms): 17 to 235 s each on 16 vCPUs (AMD EPYC, Intel Xeon).", "melt, quench and vibrations of the glass with PET-MAD, 6 runs (120 atoms): 2,777 to 2,895 s each on 4 vCPUs (AMD EPYC).", "r²SCAN relaxation of the glass in our DFT code, 6 runs (120 atoms): 106 to 367 s each on 16 vCPUs (AMD EPYC, Intel Xeon).", "levels of the glass in our DFT code, once with HSE06 and twice with dielectric-dependent PBE0, 6 runs (120 atoms): 172 to 497 s each on 16 vCPUs (AMD EPYC, Intel Xeon).", "melt and quench of the film with PET-MAD, 16 runs (177 atoms): 2,687 to 3,466 s each on 4 vCPUs (AMD EPYC).", "relaxation of the sheet on the film with PET-MAD and D3, 16 runs (213 atoms): 375 to 1,069 s each on 4 vCPUs (AMD EPYC, Intel Xeon).", "r²SCAN+rVV10 relaxation of the stack in our DFT code, 16 runs (213 atoms): 80 to 313 s each on 16 vCPUs (AMD EPYC, Intel Xeon)."]}